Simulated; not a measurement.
{"formula": "GdSiI", "space_group": "P-3m1", "property": "optical response and colour of a metal", "method": {"name": "r²SCAN+rVV10", "program": "dft", "known_error": "In our tests on 21 metals, its reflectance near 633 nm missed the measured one by 4 percentage points in the median, but by 19 to 28 in copper, TiN and AuAl₂, and in an earlier test by 38 in VN."}, "notes": ["The spectrum is that of independent particles, without local fields or spin–orbit coupling. The free electrons' damping isn't calculated, but taken as 0.1 eV. The transitions between bands are smeared by 0.1 eV, and their lifetimes, which would smooth peaks and dips, are left out.", "These are the figures of the magnetic order that is given, and can change much with that order. The plasma energy and colour can be far off if the moments are false. Local fields would change ε most for light polarised perpendicular to its layers. r²SCAN+rVV10 misplaces the f levels of Gd, so the transitions from or to them are unreliable.", "The lowest plasmon is taken as the first energy at which ε₁ rises through zero with an ε₂ under 2, or under 5 if that zero is sharp. The strongest peak of energy loss can lie far higher. Over 8 eV ε₁ often grazes zero, so the plasmon can be many eV wide, and another zero could have counted. Its energy hasn't been tested against measurement.", "The remaining notes are on the crystal's structure and ground state.", "Without a U, r²SCAN+rVV10 can turn an insulating oxide or halide with moments into a metal."], "caution": "The crystal's structure or ground state is in some doubt; see the notes after the results.", "values": {"unscreened_plasma_energy_of_free_electrons_eV": 3.58, "least_unscreened_plasma_energy_over_polarisations_eV": 0.41, "polarisation_of_plasmon_and_onset": "across c", "lowest_plasmon_eV": 16.08, "interband_onset_eV": null, "reflectance_percent": {"450 nm": 27, "550 nm": 33, "633 nm": 38, "650 nm": 40}, "permittivity_at_633_nm": {"ε1": 2.3, "ε2": 4.4}, "dip_in_reflectance": {"wavelength_nm": 480, "reflectance_percent": 26}, "interband_ε2": {"0.5 eV": 38, "0.75 eV": 13, "1 eV": 7.5, "1.25 eV": 5.0, "1.5 eV": 4.3, "2 eV": 4.2, "3 eV": 5.9, "5 eV": 5.9}, "colour_CIELAB": {"L*": 64, "a*": 4, "b*": 8, "C*": 9}, "sunlight_absorbed_by_an_opaque_piece_percent": 53, "daylight_through_a_10_nm_film_percent": 56, "width_of_hyperbolic_range_eV": 1.15, "absorption_of_a_small_sphere_in_water_um2_per_um3": {"400 to 700 nm": 22, "700 to 1350 nm": 9.2}, "mean_interband_ε2_from_800_to_2500_nm": 9.8}, "structure": {"cell": {"a": 4.108, "c": 11.402}, "sites": [["Gd", "2c", 0, 0, 0.1675], ["Si", "2d", "1/3", "2/3", 0.0077], ["I", "2d", "1/3", "2/3", 0.6513]], "relaxed_in": "r²SCAN+rVV10", "starting_structure": "a calculated one, made by putting other elements into a structure from the Materials Project or the Crystallography Open Database and relaxing it with the learned potential PET-OMat"}, "ground_state": {"method": "r²SCAN+rVV10", "program": "dft", "energy_above_hull_meV_per_atom": 0, "magnetic_order": "antiferromagnetic"}, "notes_on_the_results": {"notes": ["A reflectance is a flat surface's at normal incidence, and the colour is that of its mirror reflection in daylight. They and ε are means over polarisations. The film is free-standing, and the sunlight is AM1.5G. The sphere is far smaller than the wavelength, and a value for a range is a mean over photon energy. The dip is the lowest clear local minimum from 390 to 750 nm, and its place is only rough.", "The crystal is so anisotropic that the film is calculated from the whole tensor of ε, and not from its mean. The film's value is the daylight that passes through flat grains which are much wider than the wavelength, averaged over all their orientations, for unpolarised light that falls face on. A single crystal 10 nm thick would pass 52 to 61%, depending on its orientation. A film whose grains are far smaller than its thickness would pass 57%, by Bruggeman's effective medium. We haven't tested either model of the grains against a measured film, and grains of a size between them can give a value outside both.", "The free electrons' plasma energy is 3.58 eV (4.4 across c and 0.4 along c). The plasmon is given for light polarised across c, where the crystal conducts best. That polarisation's ε₁ first rises through zero at 2.38 eV, but with an ε₂ of 4.2 that is too damped to count as a plasmon. With such a loss a zero counts only if its width is under a fifth of its energy, and this one's width is 1.18 eV. The lowest zero that is sharp, or has little loss, is the plasmon at 16.08 eV.", "Up to 8 eV, the mean ε₂ of the transitions between bands has local peaks of 8.5 at 4.4 eV and 8.1 at 6.2 eV. For light polarised across c, the ε₂ of the transitions between bands is already over 1 at 0.3 eV, the lowest energy that is looked at, so no onset is given. A clear window, in which it stays under 1 just above the plasmon, is looked for only where the plasmon lies under 5 eV.", "At 633 nm, by axis, ε is −2.1 + 5.1i across c and 11 + 3.0i along c. Depending on the polarisation, it reflects 43% across c and 30% along c, a contrast of 13 points.", "Between 0.5 and 5 eV, a small sphere of it in water absorbs with its most prominent peak at 1.95 eV, where its cross-section for each volume is 26 μm² per μm³ and ε is −2.2 + 5.1i for the polarisation that absorbs most. By 5 eV that cross-section has risen further, to 48. The sphere's plasmon needs ε₁ near −3.5 and a small ε₂.", "From 0.41 eV to 1.56 eV the crystal is hyperbolic: ε₁ is negative for one polarisation and positive for another, and in both larger in size than ε₂. The loss matters least at 0.60 eV, where ε is −78 + 35i across c and 9.3 + 0.81i along c. Its lower end is set by the negative ε₁, and just beyond it ε is −137 + 138i across c. Its upper end is set by the negative ε₁, and just beyond it ε is −6.0 + 6.0i across c.", "The remaining notes are on the crystal's structure and ground state.", "r²SCAN+rVV10 can choose the wrong magnetic order in a metal."]}, "run_times": {"this_property": ["r²SCAN+rVV10 single point with independent-particle optics (6 atoms, 576 k-points, 111 bands, k·p interpolation between the k-points, spin-polarised): 31 s on 16 vCPUs (AMD EPYC)."]}}